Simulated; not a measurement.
{"formula": "MgSiAsP", "space_group": "Cc", "property": "point defect", "of": {"defect": "Al on Si's site"}, "method": {"name": "r²SCAN supercell at one k-point, searched from several starting structures in PBEsol, corrected for its size, and set against HSE06's band edges", "program": "VASP 6.6.1, with our DFT code for the band edges and the permittivity, and pydefect 0.10.1 for the correction", "known_error": "Twenty-four acceptors' levels were 0.26 eV from measured ones on average, and mostly too deep; formation energies were 0.5 eV off for Schottky and Frenkel pairs, nearly all in halides, and a like calculation of neutral oxygen vacancies was 0.8 eV off."}, "notes": ["Charges from +1 to −1 were calculated, in a supercell of 48 atoms whose images lie 10.5 Å apart. There, at one mean-value k-point, away from Γ, VASP relaxed eight defect structures with PBEsol, and then, with r²SCAN, the best at each charge that the defect held. A relaxation stops, often at its first step in the second functional, once it is predicted to gain under 4 meV more in the first or 8 meV in the second, and that gain is counted. One that runs out of steps may have up to 50 meV left. The size correction (after Kumagai and Oba) uses a static permittivity of 10.4 to 10.7 by axis.", "Only the nearest neighbours are listed, so longer bonds may be left out.", "The remaining notes are on the crystal's structure and ground state.", "The gap in r²SCAN is typically 20 to 30% too narrow, by our tests."], "values": {"host_band_gap_eV": 1.86, "stable_charges": [0, -1], "transition_levels": [{"charges": "0/-1", "above_valence_band_eV": 0.05, "below_conduction_band_eV": 1.82, "kind": "shallow acceptor"}], "formation_energy_with_fermi_level_at_valence_band_top_eV": {"+1": 2.25, "0": 1.48, "-1": 1.53}, "formation_energy_with_fermi_level_in_mid_gap_eV": 0.6, "growth_for_these_energies": {"favours_the_defect": "most", "chemical_potentials_from_elements_at_0_K_eV": {"Al": -1.22, "Si": -0.28}, "in_equilibrium_with": ["solid AlP from the Materials Project", "solid Mg₃As₂ from the Materials Project", "solid MgAs₄ from the Materials Project"]}}, "structure": {"cell": {"a": 8.232, "b": 8.232, "c": 6.594, "beta": 127.78}, "sites": [["Mg", "4a", 0, 0.1317, 0], ["Si", "4a", 0.0118, 0.3802, 0.4996], ["As", "4a", 0.1519, 0.1429, 0.7494], ["P", "4a", 0.1127, 0.3969, 0.2502]], "relaxed_in": "r²SCAN", "starting_structure": "a calculated one from the Open Quantum Materials Database"}, "ground_state": {"method": "r²SCAN", "program": "our DFT code", "energy_above_hull_meV_per_atom": 2, "magnetic_order": "none"}, "notes_on_the_results": {"notes": ["Aligned by the mean electrostatic potential, HSE06's valence-band top lies 0.26 eV below r²SCAN's, and its conduction-band bottom 0.07 eV above r²SCAN's, whose gap is 1.53 eV with the supercell's settings. Unless it is said below, a deep level stays put while those edges move, so its depth changes by that edge's shift.", "The level (0/−1) is shallow: no deeper state of its hole was found by a search that began in PBEsol, and a hydrogen-like model with a calculated band mass of 0.38 free-electron masses binds it by roughly 0.047 eV. No positive state was found to be stable in the gap (though the crossing (+1/−1) lies only 0.36 eV inside the valence band).", "At a charge of −1, it has 2 P at 2.34 Å and 2 As at 2.43 Å, where Si had 2 P at 2.26 Å and 2 As at 2.35 Å.", "At a charge of +1 it or the atoms near it can rearrange, but the best such structure that was found misses being stable by 0.76 eV where it comes nearest: it has 2 P at 2.26 to 2.50 Å and 2 As at 2.36 Å, where Si had 2 P at 2.26 Å and 2 As at 2.35 Å, and lies 0.5 Å off the site, and one P atom has moved 1.1 Å off its site.", "These energies put the crystal 2 meV per atom above its competing phases of other formulas, which is within the functional's error, so it is taken as level with them, which narrows the chemical potentials' range or fixes them.", "With the Fermi level less than 0.33 eV below the conduction-band bottom its energy is below zero, so it would form until it had pushed the Fermi level back."]}, "run_times": {"this_property": ["Our DFT code, r²SCAN single point (8 atoms, 60 k-points): 7 s on 4 vCPUs (AMD EPYC).", "Our DFT code, HSE06 single point with band energies (8 atoms, 60 k-points, bands at 4 k-points): 65 s on 16 vCPUs (AMD EPYC).", "Our DFT code, r²SCAN single point with band energies (8 atoms, 5×5×5 k-mesh, bands at 4 k-points): 13 s on 4 vCPUs (AMD EPYC).", "Our DFT code, r²SCAN DFPT Γ-point phonons, permittivity and Born charges with their ground state (8 atoms, 80 k-points, further k-points of its own for the field's response): 46 s on 16 vCPUs (AMD EPYC).", "pydefect, finite-size charge corrections, 8 runs: 1 to 3 s each on 4 vCPUs (AMD EPYC), summing to 16 s.", "Its runs, timed or not, include those on the perfect crystal, and any on an element, but not those behind its hull of competing phases."]}}